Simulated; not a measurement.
{"formula": "ScHfCo2Al4", "space_group": "Amm2", "property": "plasma frequency and Fermi velocity", "method": {"name": "r²SCAN", "program": "The DFT code and BoltzTraP2 26.3.1", "known_error": "In our tests on 28 metals, its plasma frequencies missed the measured ones by 13% in the median and were mostly too high, most of all in the magnets Fe and FeSn, at 1.7 and 2.6 times the measured."}, "notes": ["BoltzTraP2 interpolated the bands from 283 irreducible k-points. The sums over the Fermi surface are at 300 K, without spin–orbit coupling. The plasma frequency is Drude's, unscreened. All electrons are taken to have one mean free path λ, which isn't calculated. Correlations that make electrons heavier are left out.", "The remaining notes are on the crystal's structure and ground state.", "r²SCAN puts the magnetic metals Cr, Fe and Co too low in energy beside many of their compounds, so one that has been made can seem unstable, most of all where that element is among its competing phases."], "values": {"plasma_frequency_eV": 3.64, "rms_fermi_velocity_1e5_m_per_s": 3.59, "resistivity_times_mean_free_path_1e-16_ohm_m2": 14.3, "lowest_plasma_frequency_eV": 2.91, "highest_plasma_frequency_eV": 4.26, "resistivity_times_mean_free_path_along_best_axis_1e-16_ohm_m2": 11.1, "resistivity_times_mean_free_path_along_worst_axis_1e-16_ohm_m2": 19.6}, "structure": {"cell": {"a": 6.703, "b": 3.953, "c": 9.336}, "sites": [["Sc", "2a", 0, 0, 0], ["Hf", "2b", 0.5, 0, 0.1324], ["Co", "2a", 0, 0, 0.276], ["Co", "2b", 0.5, 0, 0.8557], ["Al", "4c", 0.198, 0, 0.7156], ["Al", "4c", 0.3027, 0, 0.4176]], "relaxed_in": "r²SCAN", "starting_structure": "a calculated one from the Open Quantum Materials Database"}, "ground_state": {"method": "r²SCAN", "program": "dft", "energy_above_hull_meV_per_atom": 33, "magnetic_order": "none"}, "notes_on_the_results": {"notes": ["The plasma frequency is 4.26 eV along b, 3.61 along c and 2.91 along a, with a root mean square of 3.64. On their own k-mesh, these sums have 0.61 states per eV and atom at the Fermi level.", "The resistivity times λ is 11.1 × 10⁻¹⁶ Ω m² along b, 14.7 along c and 19.6 along a, with a harmonic mean of 14.3."]}, "run_times": {"this_property": ["r²SCAN single point with band energies (8 atoms, 400 k-points, bands at 120 k-points): 26 s on 4 vCPUs (AMD EPYC).", "r²SCAN single point with band energies, 2 runs (8 atoms, 400 k-points): 11 s (bands at 283 k-points) and 15 s (bands at 320 k-points) on 16 vCPUs (AMD EPYC).", "BoltzTraP2, band interpolation and Boltzmann transport, 2 runs (8 atoms, 5 bands): 3 s (120 irreducible k-points) and 4 s (283 irreducible k-points) on 4 vCPUs (AMD EPYC).", "Together these used 9.1 vCPU-minutes."]}}